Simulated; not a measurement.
{"formula": "Pd2Au", "space_group": "Immm", "property": "Bader charges", "method": {"name": "r²SCAN, with Bader's analysis of the density", "program": "our DFT code", "known_error": "In our tests on over 100 crystals, our DFT code's and VASP's mean charges of an element differed by 0.01 e in the median, and by about 0.3 e at most, in perchlorates, where our DFT code's match a calculation with all the electrons."}, "notes": ["A Bader charge is not an oxidation state: in a salt it's usually smaller, and in an alloy it also counts how the atoms share the space.", "Our own script averages the atoms' charges, and gives any maximum of the density on a bond between two like atoms of a non-metal or metalloid to those atoms.", "Electrons between the atoms, as in an electride, count as an atom's unless the density has a maximum there.", "The values leave out spin–orbit coupling."], "caution": "The crystal's structure or ground state is in some doubt; see the notes after the results.", "values": {"mean_charges_e": {"Pd": 0.06, "Au": -0.11}, "mean_basin_volumes_Å3": {"Pd": 15.1, "Au": 17.1}}, "structure": {"cell": {"a": 2.822, "b": 3.961, "c": 8.465}, "sites": [["Pd", "4i", 0, 0, 0.3321], ["Au", "2a", 0, 0, 0]], "relaxed_in": "r²SCAN", "starting_structure": "a calculated one from the Alexandria database"}, "ground_state": {"method": "r²SCAN", "program": "our DFT code", "energy_above_hull_meV_per_atom": 13, "magnetic_order": "ferromagnetic", "kind_of_order_is_decided_in_this_method": false}, "notes_on_the_results": {"notes": ["The remaining notes are on the crystal's structure and ground state.", "The magnetic order is undecided, since the lowest states are too close to rank with confidence. DFT often gives a metal weak moments that the real one lacks, so this one's may not be real.", "Spin–orbit coupling takes the ground state's largest spin moment from 0.21 to 0.11 μB."]}, "run_times": {"this_property": ["Our DFT code, r²SCAN single point with Bader charges (3 atoms, 4,608 k-points, spin-polarised): 24 s on 16 vCPUs (AMD EPYC)."]}}